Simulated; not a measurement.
{"reaction": "Mo(vinyl)F5 → MoF5 + vinyl", "what": "Loss of vinyl from pentafluoro(vinyl)molybdenum as a radical, in the gas", "ligands": {"vinyl": "vinyl"}, "about": "Each species is calculated as one uncharged molecule in vacuum, in its lowest form found, whatever its form in a real solid, liquid or vapour. Molecules are chosen to fill series, and some have never been made.", "series": ["Loss of X from MoF5X as a radical, in the gas"], "method": {"program": "The DFT code, in Gaussian basis sets, with all electrons and scalar relativity (X2C).", "structures": "Shapes, conformers and spins were searched with the learned potential OrbMol-v2. The lowest few of each spin were then relaxed in PBE0-D3(BJ), which also gave the harmonic vibrations. That used x2c-TZVPPall on C and H, and the energies' basis on other atoms.", "energies": "Single points on those structures, each with a search for lower electronic states, in x2c-TZVPPall (quadruple zeta from K on) with added diffuse functions, and with no counterpoise correction. Open shells are unrestricted, and so is a singlet where that lowers it. Each species has the spin that is lowest in ωB97M-V, which is the main method. ωB97M(2) is a double hybrid. Its second-order term can fail badly for a partly filled d shell, above all in the first row.", "CCSD(T)": "On restricted Hartree–Fock orbitals, in x2c-TZVPPall, plus MP2's change on going to x2c-QZVPPall with added diffuse functions. Hf to Hg instead have cc-pwCVTZ-PP and cc-pwCVQZ-PP, with core potentials. The valence is correlated, with any shells just under it, and the rest is frozen. It isn't extrapolated to a complete basis.", "thermal_terms": "An ideal gas at 1 bar, of rigid rotors with PBE0-D3(BJ)'s unscaled harmonic vibrations. The entropy of modes under about 100 cm⁻¹ is damped by Grimme's formula. Only one conformer counts, so entropies and free energies of floppy molecules are rough. All the methods share these terms, and the spin–orbit shift.", "charges_and_bond_orders": "Intrinsic charges and spin populations come from the DFT code's own form of intrinsic atomic orbitals, and bond orders are Wiberg–Mayer indices in similar orbitals.", "spin_orbit_coupling": "Its shift is that of self-consistent two-component PBE0, in a triple-zeta basis with spin–orbit core potentials on heavy atoms. A light degenerate radical has its first-order lowering instead, and a free F, Cl or Br atom has its hydride's shift plus that lowering (an atom's from the DFT code's built-in PBE atom)."}, "check_against_measurements": "This reaction counts as unchecked, as the check had too few cases like it. On 30 measured transition metals' bond enthalpies (nearly all to F, Cl or methyl, and none of them to Zr or Hf), ωB97M-V is off by a mean of 18 kJ/mol (4.8%), and passes the marks that were set beforehand.", "check_of_the_search": "Of 139 random reactions that were searched again, with 2.5 times the effort and other random starts, 0 of 263 species and 2 of 32 saddles came out over 4 kJ/mol lower. The largest fall in a barrier was 41 kJ/mol (13%). The reaction enthalpies moved by a mean of 0.1 kJ/mol (0.04%). That leaves out 1 whose repeat hadn't ended.", "products_less_reactants": {"enthalpy_at_298_K_kJ_per_mol": {"ωB97M-V": 127.6, "PBE0-D3(BJ)": 134.9, "r²SCAN-D4": 157.4, "ωB97M(2)": 142.5, "CCSD(T)": 140.5}, "agreement": "The 5 values agree on its sign. They span 30 kJ/mol, or 23% of ωB97M-V's.", "its_parts_kJ_per_mol": {"ωB97M-V electronic energy": 142.0, "spin–orbit shift": -1.0, "PBE0-D3(BJ) zero-point energy": -18.5, "heating to 298 K": 5.1}, "PBE0-D3(BJ)_entropy_at_298_K_J_per_mol_K": 197, "ωB97M-V_Gibbs_energy_at_1_bar_kJ_per_mol": {"298 K": 69, "500 K": 29, "700 K": -10}, "D3(BJ)_dispersion's_part_of_PBE0's_value_kJ_per_mol": 10.8}, "the_broken_bond_in_PBE0-D3(BJ)": {"ligand": "vinyl", "distances_Å": {"Mo–C": 2.103}, "bond_order": 0.88, "relaxed_force_constant_N_per_m": 210, "ligand's_intrinsic_charge_e": -0.07, "ligand's_Bader_charge_e": -0.09, "electronic_energy_to_part_the_unrelaxed_fragments_kJ_per_mol": 252, "their_relaxation_afterwards_kJ_per_mol": {"the rest": -91, "the ligand": -11}}, "ceilings_on_the_rate": {"method": "A rough ceiling, as no path was searched: the equilibrium constant, times the rate at which the two products would rejoin if every collision of hard spheres 5 Å across did so, and at most kT/h. A barrier to rejoining, a change of spin or the need to line up makes the real rate lower, perhaps by powers of ten. It's the forward rate alone, in the high-pressure limit, so a small molecule at a reactor's pressure can be far slower, and a surface far faster. The rates aren't checked against measurements, and an error of 10 kJ/mol changes one 8-fold at 300 °C. The methods share their entropies, whose error can be tenfold too, and isn't in the spread.", "200 °C": {"log10_of_the_rate_per_s": {"ωB97M-V": 6.1, "PBE0-D3(BJ)": 5.3, "r²SCAN-D4": 2.8, "ωB97M(2)": 4.4, "CCSD(T)": 4.7}, "spread_across_methods_in_powers_of_ten": 3.3, "in_ωB97M-V": {"set_by": "the products' parting", "ΔH_kJ_per_mol": 127, "log10_of_the_prefactor_of_exp(−ΔH/RT)_per_s": 20.1}}, "300 °C": {"log10_of_the_rate_per_s": {"ωB97M-V": 8.5, "PBE0-D3(BJ)": 7.8, "r²SCAN-D4": 5.8, "ωB97M(2)": 7.1, "CCSD(T)": 7.3}, "spread_across_methods_in_powers_of_ten": 2.7, "in_ωB97M-V": {"set_by": "the products' parting", "ΔH_kJ_per_mol": 126, "log10_of_the_prefactor_of_exp(−ΔH/RT)_per_s": 20.0}}, "400 °C": {"log10_of_the_rate_per_s": {"ωB97M-V": 10.2, "PBE0-D3(BJ)": 9.6, "r²SCAN-D4": 7.8, "ωB97M(2)": 9.0, "CCSD(T)": 9.2}, "spread_across_methods_in_powers_of_ten": 2.3, "in_ωB97M-V": {"set_by": "the products' parting", "ΔH_kJ_per_mol": 125, "log10_of_the_prefactor_of_exp(−ΔH/RT)_per_s": 19.9}}}, "species": [{"species": "Mo(vinyl)F5", "name": "pentafluoro(vinyl)molybdenum", "formula": "C2H3F5Mo", "spin": "singlet", "starts_relaxed": {"by the learned potential": 32, "by DFT, until clearly higher": 2}, "in_PBE0-D3(BJ)": {"bonds_to_the_centre": [{"ligand": "vinyl", "count": 1, "distances_Å": {"Mo–C": 2.103}, "bond_order": 0.88, "relaxed_force_constant_N_per_m": 210, "ligand's_intrinsic_charge_e": -0.07}, {"ligand": "F", "count": 5, "distances_Å": {"Mo–F": 1.839}, "bond_order": 0.78, "relaxed_force_constant_N_per_m": 389, "ligand's_intrinsic_charge_e": -0.42}], "angles_degrees": {"C–Mo–F": [78, 81, 130], "F–Mo–F": [80, 81, 83, 92, 134, 139]}, "centre's_charge_e": {"intrinsic": 2.17, "Bader": 2.96}, "dipole_moment_D": 3.01, "highest_filled_level_eV": -9.13, "orbital_gap_eV": 4.36, "zero_point_energy_kJ_per_mol": 143.6, "entropy_at_298_K_J_per_mol_K": 400, "strongest_harmonic_infrared_bands_[cm⁻¹,km/mol]": [[345, 29], [644, 83], [712, 126], [728, 517], [1012, 36]], "atoms_Å": "Mo 0.000 0.000 0.000; C -1.251 -2.408 -1.480; C -0.301 -1.971 -0.671; H -1.290 -3.461 -1.746; H -2.009 -1.762 -1.902; H 0.457 -2.625 -0.251; F 1.751 -0.466 -0.315; F 0.575 1.486 -0.906; F -0.983 1.016 1.166; F 0.333 -0.893 1.573; F -1.478 0.192 -1.068"}}, {"species": "MoF5", "name": "molybdenum pentafluoride", "formula": "F5Mo", "spin": "doublet", "⟨S²⟩_in_ωB97M-V": 0.752, "starts_relaxed": {"by the learned potential": 16, "by DFT, until clearly higher": 6}, "in_PBE0-D3(BJ)": {"bonds_to_the_centre": [{"ligand": "F", "count": 2, "distances_Å": {"Mo–F": 1.809}, "bond_order": 0.88, "relaxed_force_constant_N_per_m": 308, "ligand's_intrinsic_charge_e": -0.41}, {"ligand": "F", "count": 2, "distances_Å": {"Mo–F": 1.863}, "bond_order": 0.75, "relaxed_force_constant_N_per_m": 431, "ligand's_intrinsic_charge_e": -0.48}, {"ligand": "F", "count": 1, "distances_Å": {"Mo–F": 1.789}, "bond_order": 0.9, "relaxed_force_constant_N_per_m": 513, "ligand's_intrinsic_charge_e": -0.38}], "angles_degrees": {"F–Mo–F": [89, 90, 91, 111, 124, 178]}, "centre's_charge_e": {"intrinsic": 2.16, "Bader": 2.9}, "centre's_intrinsic_spin_population": 0.84, "dipole_moment_D": 0.72, "highest_filled_level_eV": -8.03, "orbital_gap_eV": 3.21, "zero_point_energy_kJ_per_mol": 29.0, "entropy_at_298_K_J_per_mol_K": 363, "strongest_harmonic_infrared_bands_[cm⁻¹,km/mol]": [[218, 48], [236, 8], [660, 242], [703, 349], [776, 226]], "atoms_Å": "Mo 0.000 0.000 0.000; F -1.335 -0.711 -0.993; F 1.244 -0.888 -1.066; F 0.786 1.570 -0.342; F -1.269 0.837 1.077; F 0.437 -1.081 1.383"}}, {"species": "vinyl", "name": "vinyl radical", "formula": "C2H3", "smiles": "[CH]=C", "spin": "doublet", "⟨S²⟩_in_ωB97M-V": 0.762}], "run_times": ["search over shapes, conformers and spins, with the learned potential OrbMol-v2, 3 runs (5 to 11 atoms): 14 to 62 s each on 4 vCPUs (AMD EPYC, Intel Xeon).", "PBE0-D3(BJ) relaxations and vibrations, in the DFT code (11 atoms): 212 s on 8 vCPUs (AMD EPYC).", "single points in four functionals, with PBE0's charges and bond orders, in the DFT code (11 atoms): 56 s on 8 vCPUs (AMD EPYC).", "PBE0-D3(BJ) relaxations and vibrations, in the DFT code, 2 runs (5 to 6 atoms): 19 to 1,062 s each on 4 vCPUs (AMD EPYC).", "single points in four functionals, with PBE0's charges and bond orders, in the DFT code, 2 runs (5 to 6 atoms): 16 to 83 s each on 4 vCPUs (AMD EPYC).", "PBE0 single points without and with spin–orbit coupling, in the DFT code, 3 runs (5 to 11 atoms): 5 to 39 s each on 4 vCPUs (AMD EPYC).", "CCSD(T) in a triple-zeta basis, and MP2 in a quadruple-zeta one, in the DFT code (11 atoms): 128 s on 16 vCPUs (AMD EPYC).", "CCSD(T) in a triple-zeta basis, and MP2 in a quadruple-zeta one, in the DFT code (6 atoms): 428 s on 8 vCPUs (AMD EPYC).", "CCSD(T) in a triple-zeta basis, and MP2 in a quadruple-zeta one, in the DFT code (5 atoms): 8 s on 4 vCPUs (AMD EPYC).", "PBE0-D3(BJ) single points of the two unrelaxed fragments, in the DFT code (6 atoms): 9 s on 4 vCPUs (AMD EPYC)."]}